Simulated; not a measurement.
{"formula": "Co3Cr3Sb2O16", "space_group": "P1", "property": "orbital make-up of the electronic states", "method": {"name": "r²SCAN+U (U = 2.3 eV on Co and 1 eV on Cr), with Löwdin's projections of the states", "program": "our DFT code", "known_error": "In our tests on eleven compounds of Cr to Ni, VASP's U, which acts on other orbitals than our DFT code's, gave the d states 1 to 9 points more of the valence edge, in one made the lowest empty state another band's, and moved the d states' centre up by up to 0.4 eV and the anion's p down by up to 0.6 in the five where those were compared, while another choice of orbitals often changes a share by 10 to 60% of itself."}, "notes": ["Our DFT code projects the states on free atoms' orbitals, made orthogonal by Löwdin's method, and our own script averages over energy, so counts and shares are approximate.", "A shell's centre is the mean energy of the middle 80% of its filled states, over all its element's atoms, and its marks are the means around their 10% and 90% points. Its count includes its share of the bonds, so a formally empty shell has one too.", "What a shell has below the lowest energy that is counted, as in the 2s bands of N, O and F, is left out, so its count can be short.", "Energies are from the valence-band top, and states are counted down to −12 eV, or −17 for Sb 5s. A shell may have gaps between its marks, so its centre is a mean and needn't be a level. Weight in a distant band can pull a mark far out, and the centre too.", "The U lowers the filled states of the shell that it acts on and raises the empty ones, so these figures depend on its size.", "The shares of the highest filled and the lowest empty state are means over any states that are degenerate with them. Those within 0.3 eV can differ, since a flatter band nearby can outweigh that state.", "The rest of the states lies in shells that aren't named, such as most elements' outer s, or in no orbital, as between the atoms. Most metals' empty p shells aren't projected on, so their neighbours' counts and shares take in part of that weight.", "These states are calculated without spin–orbit coupling, which would split Sb 5p.", "The remaining notes are on the crystal's structure and ground state.", "In our tests on oxides, the gap in r²SCAN with a U missed measured ones by 0.5 eV on average, and was about as often too wide as too narrow.", "r²SCAN+U can choose the wrong magnetic order, or give one to a crystal that really has none."], "caution": "The crystal's structure or ground state is in some doubt; see the notes after the results.", "values": {"filled_shells": {"Co 3d": {"electrons_per_atom": 7.1, "centre_eV": -2.79, "lower_mark_eV": -5.6, "upper_mark_eV": -0.7}, "Cr 3d": {"electrons_per_atom": 3.9, "centre_eV": -3.1, "lower_mark_eV": -5.9, "upper_mark_eV": -0.5}, "Sb 5s": {"electrons_per_atom": 0.7, "centre_eV": -8.61, "lower_mark_eV": -9.2, "upper_mark_eV": -4.1}, "Sb 5p": {"electrons_per_atom": 1.0, "centre_eV": -5.52, "lower_mark_eV": -6.6, "upper_mark_eV": -2.5}, "O 2p": {"electrons_per_atom": 4.9, "centre_eV": -3.38, "lower_mark_eV": -6.1, "upper_mark_eV": -1.0}}, "shares_within_0.3_eV_of_the_valence_band_top_percent": {"O 2p": 50, "Cr 3d": 37, "Co 3d": 9, "the rest": 3}, "shares_within_0.3_eV_of_the_conduction_band_bottom_percent": {"Cr 3d": 57, "O 2p": 35, "Co 3d": 3, "Sb 5p": 1, "Sb 5s": 1, "the rest": 3}, "shares_of_the_highest_filled_state_percent": {"O 2p": 49, "Cr 3d": 39, "Co 3d": 9, "the rest": 3}, "shares_of_the_lowest_empty_state_percent": {"Cr 3d": 54, "O 2p": 35, "Co 3d": 5, "Sb 5p": 1, "Sb 5s": 1, "the rest": 4}, "other_spins_edge_below_the_valence_band_top_eV": 0.38, "other_spins_edge_above_the_conduction_band_bottom_eV": 0.56, "top_and_bottom_have_opposite_spins": false}, "structure": {"cell": {"a": 5.689, "b": 5.705, "c": 9.13, "alpha": 88.79, "beta": 88.94, "gamma": 60.29}, "sites": [["Co", "1a", 0, 0, 0], ["Co", "1a", 0.0047, 0.5064, -0.0016], ["Co", "1a", 0.8257, 0.3345, 0.4947], ["Cr", "1a", 0.33, 0.831, 0.4883], ["Cr", "1a", 0.3397, 0.3334, 0.5098], ["Cr", "1a", 0.5018, -0.0024, 0.992], ["Sb", "1a", 0.5234, 0.4953, 0.7756], ["Sb", "1a", 0.8434, 0.8192, 0.2722], ["O", "1a", 0.0054, -0.007, 0.3892], ["O", "1a", 0.0098, 0.4858, 0.3833], ["O", "1a", 0.1387, 0.6844, 0.1183], ["O", "1a", 0.1604, 0.1644, 0.0951], ["O", "1a", 0.1636, 0.1686, 0.5883], ["O", "1a", 0.2131, 0.6452, 0.6272], ["O", "1a", 0.3483, 0.3283, 0.8931], ["O", "1a", 0.3431, 0.8382, 0.8877], ["O", "1a", 0.4962, 0.4918, 0.3898], ["O", "1a", 0.5063, 0.9904, 0.3894], ["O", "1a", 0.653, 0.6467, 0.6141], ["O", "1a", 0.6536, 0.1985, 0.626], ["O", "1a", 0.6865, 0.6885, 0.1177], ["O", "1a", 0.6947, 0.1285, 0.1199], ["O", "1a", 0.8527, 0.836, 0.8943], ["O", "1a", 0.8593, 0.329, 0.8833]], "relaxed_in": "r²SCAN+U (U = 2.3 eV on Co and 1 eV on Cr)", "starting_structure": "a calculated one from the Materials Project"}, "ground_state": {"method": "r²SCAN+U", "program": "our DFT code", "energy_above_hull_meV_per_atom": 167, "magnetic_order": "ferromagnetic", "kind_of_order_is_decided_in_this_method": false}, "notes_on_the_results": {"notes": ["The remaining notes are on the crystal's structure and ground state.", "The magnetic order is undecided, since the lowest states are too close to rank with confidence.", "The electrons with a U may settle in several states, and this is the lowest that a search found in this cell."]}, "run_times": {"this_property": ["Our DFT code, r²SCAN+U single point with density of states (24 atoms, 144 k-points, 726-point k-mesh for the density of states, spin-polarised): 14 min on 16 vCPUs (AMD EPYC)."]}}